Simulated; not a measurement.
{"step": "Rh(C2H4)2(acac)* → Rh(CH3C(O)CHC(CH2)O)(C2H4)2* + H*", "covered_by": "CO*, 13 in the cell, or 7.3 a nm²", "abbreviations": {"acac": "acetylacetonate, C5H7O2"}, "face": "Rh(211)", "about": "Part of a network of reactions for the thermal atomic layer deposition of Rh on itself. The slab was cut from the crystal at rev-vdW-DF2's lattice (a = 3.811 Å), and is 8.4 Å thick, with its lowest 50% of atoms held. It has (111) terraces three atoms wide, between (100) steps. In rev-vdW-DF2's tests of this slab with Cl, CO and an adatom, a finer k-mesh than the energies' moved an energy of adsorption by up to 0.02 eV (1.3%), a wider cell (where the site was the same) by 0.006 eV (0.4%), and more held layers by 0.03 eV (1.7%), where the percentages are of those energies' mean size. The clean slab has no moment in rev-vdW-DF2, but r²SCAN+rVV10 has a magnetic state that is 2 meV an atom lower, which isn't used.", "method": "Plane-wave PAW DFT in our DFT code. rev-vdW-DF2 made the structures and vibrations, from starts that learned potentials proposed, and r²SCAN+rVV10, optB88-vdW and RPBE are single points on those structures. optB88-vdW is close kin to rev-vdW-DF2, so their agreement shows little. RPBE has no dispersion, so it binds large fragments too weakly, to the slab and to each other. A star marks what is adsorbed. Energies are electronic, with no zero-point energy unless they say so. PET-MAD ran with D3 dispersion. The slab is Rh120, with its lowest 60 atoms held, in a cell of 1.78 nm² by 27.5 Å, with a dipole correction. Its k-mesh is 2×2 shifted for structures and 2×2 shifted for energies, which are extrapolated from a Gaussian smearing of 0.2 eV. Each energy had a search for lower electronic states. rev-vdW-DF2's also tested for a magnet, and the other methods have spin only where it found one. In a bond or a structure the slab's atoms are marked (s) and the layer's (l), and z is from the slab's highest atom under the layer alone. Atoms count as bonded within 1.22 times the sum of their covalent radii plus 0.1 Å, and hollows of different stacking aren't told apart. Wavenumbers are with the slab held still, so by the reduced mass the stretch of a bond to one of its atoms is too low, by up to about half where that atom is much the lighter. The layer is held still too, so the stretch of a heavy atom's bond to one of its light atoms can be several times too low. The layer's copies are spectators, and whatever the equation names is added to them. Every structure has that same count, which stay whole on the slab but are arranged anew, and its energy is taken against the layer alone, as its own search arranged it, which needn't be the lowest way. What is added can squeeze the spectators into the rest of a small cell, which can cost more than on a wide face at this coverage. Only a metal atom that is added, bare or in a complex, may bond to spectators, and not if one of its ligands is their like. Any other bond to one counts as another species, and so as another step. Whether such a layer would form, or last at a process's temperature, isn't tested here. Each reactant and product is at its lowest found, in a cell of its own with the whole layer. But Rh(C2H4)2(acac)* was sought by landing the free molecule, so a lower form may lie behind a barrier. A path may pass through such a form, and the values still count from the given one.", "the_layer_alone_in_rev-vdW-DF2": {"copies_by_their_bonds": {"C to 2 Rh": 9, "C to 3 Rh": 4}}, "search": "The learned potential PET-MAD began 18 scans and 40 guesses with the bonds half made, tried tops in 64 further arrangements of the spectators, and refined the lowest. Another search began from a low pose of Rh(C2H4)2(acac)* that DFT had relaxed. DFT tried only the lowest few paths, and a lower one may exist. Moves between sites, of the spectators too, are taken to be faster than the step.", "known_errors": ["Against 15 barriers of small molecules on Ru, Rh, Ir and NiAl, derived from measurements (three are those of functionals that match molecular beams, one of them RPBE), the mean absolute error was 0.41 eV (46% of the mean size) in rev-vdW-DF2, 0.50 (55%) in r²SCAN+rVV10, 0.35 (39%) in optB88-vdW and 0.16 (18%) in RPBE. On average rev-vdW-DF2 put the 7 from the gas 0.56 eV (77%) too low, the 5 splittings on the surface 0.29 eV (31%) too low and the 3 recombinations 0.28 eV (22%) too high. In rev-vdW-DF2, 29 differences between them of over 0.2 eV (0.87 on average) were 58% off, and 86% had the right sign. So rev-vdW-DF2 missed our pass mark (0.2 eV and 25%, with differences under 50% off and 85% right in sign). RPBE met it. Trends between faces are barely tested. No measured case had a halogen, a precursor or a large ligand, or was on Mo or a silicide.", "In all 26 whole reactions that were checked against tabulated enthalpies (of metal halides, carbonyls and RuO₄), all four methods put the way from the gaseous precursor to the film too far uphill, by a mean 1.6 to 1.9 eV a molecule (47% to 57% of the mean size). Their spread doesn't show this error, and how it's shared among the steps is unknown.", "That check is of clean faces. Among spectators only two values were checked, water's binding among O on Ru and CO's barrier to burning among O on Rh (with 0.44 of a layer, against the measured 0.5), and the mean absolute error was 0.18 eV (20% of the mean size) in rev-vdW-DF2, 0.33 (37%) in r²SCAN+rVV10, 0.18 (21%) in optB88-vdW and 0.27 (30%) in RPBE. These are too few for a pass.", "A lower arrangement may exist. A fragment that is no step's reactant has seldom had such a start.", "Of 161 random states and tops on covered faces, a search twice as long from another seed found one lower by over 0.1 eV for 29 (18%), by 1.12 eV at most, and only a higher one for 25. It found one for 1 of the 2 that had none.", "In 14 random cases with no spin in the narrower cells, VASP's r²SCAN+rVV10 gave the saddles' heights over their two ends within 0.008 eV of this program's on average (1.0% of their mean size), and 0.04 eV at worst."], "outcome": "The top is a saddle that was converged on DFT's forces, with a negative curvature along its mode. DFT relaxations from its two sides gave the structures before and after it. Those could stop at 0.05 eV/Å, so either may be a shelf and no true minimum.", "top_above_the_reactants_eV": {"covered": {"rev-vdW-DF2": 0.56, "r²SCAN+rVV10": 0.32, "optB88-vdW": 0.81, "RPBE": 2.09, "range": "1.77 eV, 187% of their mean size (0.49 eV without RPBE)"}, "clean": {"rev-vdW-DF2": 0.34, "r²SCAN+rVV10": 0.31, "optB88-vdW": 0.42, "RPBE": 0.48}}, "top_above_the_free_molecule_eV": {"covered": {"rev-vdW-DF2": -1.04, "r²SCAN+rVV10": -1.78, "optB88-vdW": -1.03, "RPBE": 3.23, "range": "5.01 eV, 283% of their mean size (0.75 eV without RPBE)", "signs": "differ, but only by RPBE's"}, "clean": {"rev-vdW-DF2": -2.42, "r²SCAN+rVV10": -3.07, "optB88-vdW": -2.34, "RPBE": 0.44}}, "rise_of_the_top_from_the_clean_face_eV": {"rev-vdW-DF2": 1.38, "r²SCAN+rVV10": 1.28, "optB88-vdW": 1.31, "RPBE": 2.79, "range": "1.51 eV, 89% of their mean size (0.10 eV without RPBE)", "signs": "agree"}, "entrance": "PET-MAD pressed the molecule through the layer onto the slab and lifted it off in several ways, and DFT relaxed only the highest point of the lowest one or two, with the height of its centre held and springs that keep its bonds from stretching far, which can raise it. A point whose layer then moved by over 0.8 Å is passed over, so the easiest way in may be lower. It lay 2.7 Å from the slab, and at -0.24 eV against the free molecule in rev-vdW-DF2. So no clear barrier over the gas was seen, but the potential may hide one further in. The layer moved by up to 0.3 Å in that relaxation, so a point further in may lie higher.", "rates": {"about": "By transition-state theory, at kT/h over the highest in free energy of the top and the two sides, with no tunnelling, diffusion or count of equivalent paths. Where two fragments meet, a constant is per site, and is to be multiplied by both coverages. The adsorbate's atoms vibrate harmonically on a rigid slab, with imaginary modes and those under 50 cm⁻¹ raised to that, which understates the entropy of what is loosely bound. They leave out the layer's own vibrations and the entropy of its arrangements. The products apart have no energy here, so no rise to them is counted.", "°C": [200, 300, 400], "forward": {"rev-vdW-DF2_zero_point_change_to_the_top_eV": -0.14, "rev-vdW-DF2_prefactor_over_the_top_at_300_°C_per_s": "5.1e+11", "log10_rate_constant_per_s": {"rev-vdW-DF2": [7.2, 8.0, 8.6], "r²SCAN+rVV10": [9.7, 10.1, 10.4], "optB88-vdW": [4.5, 5.8, 6.7], "RPBE": [-9.1, -5.4, -2.9], "range": [18.8, 15.5, 13.3], "range_without_RPBE": [5.2, 4.3, 3.7]}}, "from_the_gas": {"about": "Of an ideal gas that is trapped at every collision, and then either leaves or takes this step, on 15 sites a nm². It assumes a free way to where the path begins, which may be a ready hole in the layer, so the real chance may be orders of magnitude lower.", "collisions_per_site_and_s_at_10_Pa": [5000.0, 4600.0, 4200.0], "log10_chance_per_collision_if_the_way_in_is_free": {"rev-vdW-DF2": [0.0, 0.0, 0.0], "r²SCAN+rVV10": [0.0, 0.0, 0.0], "optB88-vdW": [0.0, 0.0, 0.0], "RPBE": [-41.0, -35.1, -30.9], "range": [41.0, 35.1, 30.9], "range_without_RPBE": [0.0, 0.0, 0.0]}}}, "in_rev-vdW-DF2": {"apart": {"Rh(C2H4)2(acac)*": "C to 1 Rh (×2); O to 1 Rh"}, "along_the_path": {"before": {"eV_against_the_top_on_the_structures_mesh": -0.39, "parting_C14–H15_Å": 1.1, "bonded": "Rh to 2 Rh; O to 1 Rh (×2); C to 1 Rh (×2)"}, "top": {"eV_against_the_top_on_the_structures_mesh": 0.0, "parting_C14–H15_Å": 1.47, "bonded": "Rh to 2 Rh; C to 1 Rh (×4); H to 1 Rh; O to 1 Rh (×2)"}, "after": {"eV_against_the_top_on_the_structures_mesh": -0.46, "parting_C14–H15_Å": 2.34, "bonded": "Rh to 3 Rh; C to 1 Rh (×3); H to 3 Rh; O to 1 Rh (×2)"}}, "at_the_top": {"bonds_to_the_slab_Å": {"Rh1–Rh(s)": [2.73, 2.92], "C14–Rh(s)": [2.27], "H15–Rh(s)": [1.67], "C18–Rh(s)": [2.52], "O19–Rh(s)": [2.1], "C20–Rh(s)": [2.16], "C22–Rh(s)": [2.35], "O27–Rh(s)": [2.07]}, "own_bonds_Å": {"Rh1–C2": 2.13, "Rh1–C5": 2.17, "C2–C5": 1.39, "Rh1–C8": 2.14, "Rh1–C11": 2.14, "C8–C11": 1.41, "C14–C18": 1.47, "C18–O19": 1.31, "C18–C20": 1.45, "C20–C22": 1.43, "C22–C23": 1.5, "Rh1–O27": 2.11, "C22–O27": 1.34}, "bader_charge_e": 0.15, "bader_charges_e": {"Rh1": 0.56, "C2": -0.08, "C5": -0.07, "C8": -0.05, "C11": -0.08, "C14": -0.11, "C18": 0.67, "O19": -1.04, "C20": -0.1, "C22": 0.55, "C23": 0.02, "O27": -1.02}, "work_function_eV": {"the_layer_alone": 6.81, "with_it": 5.67}, "wavenumbers_cm-1": "844i 58 68 82 93 106 137 141 145 146 155 190 212 222 253 282 288 300 312 366 371 382 388 391 413 452 471 506 522 609 646 655 687 784 801 822 879 882 893 896 912 950 973 983 988 1001 1003 1064 1084 1131 1171 1177 1202 1208 1245 1278 1323 1357 1399 1405 1410 1426 1430 1448 1484 1495 1682 2924 2979 3001 3028 3034 3041 3046 3051 3083 3098 3099 3105 3130 3148", "to_the_nearest_spectators_Å": ["H26–O(l) 2.15", "H7–O(l) 2.36", "H9–O(l) 2.46"], "structure_Å": "Rh1 0.00 0.00 1.93; C2 -1.89 -0.95 2.14; H3 -2.42 -0.51 2.99; H4 -2.39 -0.82 1.17; C5 -0.92 -1.93 2.31; H6 -0.66 -2.30 3.30; H7 -0.68 -2.61 1.49; C8 1.09 -0.42 3.72; H9 1.10 -1.48 3.99; H10 2.07 0.02 3.56; C11 -0.02 0.40 4.03; H12 -0.90 -0.03 4.51; H13 0.09 1.47 4.16; C14 -2.30 4.16 1.40; H15 -2.89 4.83 0.23; H16 -3.27 3.68 1.57; H17 -2.14 5.05 2.03; C18 -1.20 3.19 1.40; O19 -1.45 1.92 1.16; C20 0.10 3.64 1.85; H21 0.11 4.63 2.31; C22 1.29 2.87 2.07; C23 2.34 3.45 2.97; H24 2.14 3.08 4.00; H25 2.31 4.54 2.99; H26 3.34 3.11 2.70; O27 1.42 1.56 1.84; Rh(s) -0.42 -0.75 -0.86; Rh(s) 1.46 1.01 -0.15; Rh(s) -1.57 4.49 -0.72; Rh(s) -0.97 1.86 -0.88; Rh(s) 1.00 3.67 -0.12; O(l) 4.40 1.75 1.42; O(l) -0.88 -4.95 1.40; O(l) 2.62 -2.85 2.63"}}, "notes": ["Rh(C2H4)2(acac)* is bound differently on the clean face (Rh to 2 Rh; C to 1 Rh (×3); H to 1 Rh; O to 1 Rh (×2)), so the two faces' values are of unlike states.", "The two faces' tops are bound in unlike ways, so their difference includes a change of path.", "In RPBE the reactant lies above the free molecule at this structure, so barriers and rates from that state mean little there."], "run_times": ["a search for a fragment's layers with the learned potential PET-MAD (192 atoms): 8,826 s on 16 vCPUs (AMD EPYC).", "anneals by molecular dynamics, and relaxations with a learned potential, and not DFT (146 atoms): 90 s on one shared H100.", "relaxations with a learned potential, and not DFT (146 atoms): 2 s on one shared H100.", "rev-vdW-DF2 relaxation of a slab in our DFT code, 4 runs (146 atoms): 480 to 1,630 s each on 16 vCPUs (AMD EPYC, Intel Xeon).", "rev-vdW-DF2 single point on a slab in our DFT code, with a search for lower electronic states, 4 runs (146 to 173 atoms): 110 to 962 s each on 16 vCPUs (AMD EPYC, Intel Xeon).", "a search for a fragment's poses with the learned potential PET-MAD (147 atoms): 2,095 s on 16 vCPUs (AMD EPYC).", "a search for a step's saddles with the learned potential PET-MAD, 3 runs (147 to 173 atoms): 1,754 to 3,013 s each on 16 vCPUs (AMD EPYC, Intel Xeon).", "a search for a fragment's poses among spectators with the learned potential PET-MAD (173 atoms): 3,590 s on 16 vCPUs (Intel Xeon).", "rev-vdW-DF2 search for a saddle and its ends in our DFT code, with the learned potential PET-MAD choosing the steps, 2 runs (173 atoms): 3,458 to 7,305 s each on 16 vCPUs (AMD EPYC, Intel Xeon).", "r²SCAN+rVV10 single point on a slab in our DFT code, with a search for lower electronic states, 2 runs (146 to 173 atoms): 307 to 524 s each on 16 vCPUs (AMD EPYC, Intel Xeon).", "optB88-vdW single point on a slab in our DFT code, with a search for lower electronic states, 2 runs (146 to 173 atoms): 121 to 131 s each on 16 vCPUs (AMD EPYC).", "RPBE single point on a slab in our DFT code, with a search for lower electronic states, 2 runs (146 to 173 atoms): 243 to 306 s each on 16 vCPUs (Intel Xeon).", "rev-vdW-DF2 force constants of an adsorbate by finite differences in our DFT code, 5 runs (173 atoms): 1,463 to 3,231 s each on 16 vCPUs (AMD EPYC, Intel Xeon)."]}